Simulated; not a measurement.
{"formula": "Ta6TeSe2", "space_group": "C2/m", "property": "Bader charges", "method": {"name": "r²SCAN+rVV10, with Bader's analysis of the density", "program": "our DFT code", "known_error": "In our tests on over 100 crystals, our DFT code's and VASP's mean charges of an element differed by 0.01 e in the median, and by about 0.3 e at most, in perchlorates, where our DFT code's match a calculation with all the electrons."}, "notes": ["Sites are numbered by element in the order of the structure's list, and are given only where an element's atoms differ by 0.05 e or more.", "A Bader charge is not an oxidation state: in a salt it's usually smaller, and in an alloy it also counts how the atoms share the space.", "Our own script averages the atoms' charges, and gives any maximum of the density on a bond between two like atoms of a non-metal or metalloid to those atoms.", "Electrons between the atoms, as in an electride, count as an atom's unless the density has a maximum there.", "The values leave out spin–orbit coupling."], "structure": {"cell": {"a": 14.404, "b": 4.783, "c": 10.486, "beta": 91.14}, "sites": [["Ta", "4i", 0.081, 0, 0.276], ["Ta", "4i", 0.084, 0, 0.576], ["Ta", "4i", 0.2487, 0, 0.428], ["Ta", "4i", 0.2526, 0, 0.7257], ["Ta", "4i", 0.4132, 0, 0.2729], ["Ta", "4i", 0.4176, 0, 0.5705], ["Te", "4i", 0.0884, 0, 0.8747], ["Se", "4i", 0.2445, 0, 0.1593], ["Se", "4i", 0.4197, 0, 0.8376]], "relaxed_in": "r²SCAN+rVV10", "starting_structure": "a calculated one from the Materials Project"}, "values": {"mean_charges_e": {"Ta": 0.44, "Te": -0.69, "Se": -0.99}, "charges_of_unlike_sites_e": {"Ta1": 0.59, "Ta2": 0.28, "Ta3": 0.3, "Ta4": 0.62, "Ta5": 0.56, "Ta6": 0.31}, "mean_basin_volumes_Å3": {"Ta": 16.7, "Te": 30.5, "Se": 24.9}}, "ground_state": {"method": "r²SCAN+rVV10", "program": "our DFT code", "energy_above_hull_meV_per_atom": 7, "magnetic_order": "none"}, "run_times": {"this_property": ["Our DFT code, r²SCAN+rVV10 single point with Bader charges (18 atoms, 288 k-points): 32 s on 16 vCPUs (AMD EPYC)."]}}